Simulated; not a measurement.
{"formula": "BaCaSnSb2", "space_group": "Cmc2_1", "property": "spontaneous polarisation and its reversal", "method": {"name": "r²SCAN+rVV10, with a search for a non-polar structure from which the Berry phase could be followed, at 0 K", "program": "The DFT code, with our own scripts for that search", "known_error": "In our tests on eight crystals a second program repeated the reference's energy within about 4 meV per atom, but those references all had sound paths to their crystals, and lay less than 200 meV per atom above them."}, "notes": ["The reference was relaxed with its symmetry held, and is given with its own axes, origin and order of sites.", "The search went on to far references, which take a large shear, or a shift of over 1.2 Å for some atom or 0.56 Å as a root mean square.", "References were sought only in the crystal's primitive cell. An antipolar order that needs a larger cell wasn't tried, and could lie far lower, even below the crystal.", "The values leave out spin–orbit coupling.", "The remaining notes are on the crystal's structure and ground state.", "The ground state's two gaps alone don't show whether spin–orbit coupling has inverted the bands.", "With spin–orbit coupling a gap in r²SCAN+rVV10 is usually too narrow, unless the bands are inverted, so it needn't be nearer the real one than the gap without."], "caution": "Some of these results are doubtful; see the notes after them.", "structure": {"cell": {"a": 4.923, "b": 20.054, "c": 7.078}, "sites": [["Ba", "4a", 0, 0.2084, 0], ["Ca", "4a", 0, 0.4261, 0.107], ["Sn", "4a", 0, 0.0443, 0.2737], ["Sb", "4a", 0, 0.1671, 0.5112], ["Sb", "4a", 0, 0.4176, 0.5556]], "relaxed_in": "r²SCAN+rVV10", "starting_structure": "a calculated one from the Open Quantum Materials Database"}, "values": {"spontaneous_polarisation_μC_per_cm2": null, "switching_barrier_upper_bound_meV_per_atom": null, "polar_well_depth_upper_bound_meV_per_atom": null, "ideal_switching_field_upper_bound_MV_per_cm": null, "reference_energy_above_the_crystal_meV_per_atom": 68.5, "reference_structure": {"space_group": "Cmcm", "cell": {"a": 5.178, "b": 19.208, "c": 6.845}, "sites": [["Ba", "4c", 0, 0.1982, 0.25], ["Ca", "4c", 0, 0.4136, 0.25], ["Sn", "4a", 0, 0, 0], ["Sb", "4c", 0, 0.5736, 0.25], ["Sb", "4c", 0, 0.831, 0.25]]}}, "ground_state": {"method": "r²SCAN+rVV10", "program": "dft", "energy_above_hull_meV_per_atom": 62, "magnetic_order": "none"}, "notes_on_the_results": {"notes": ["No polarisation or barrier is given. The reference is a non-polar structure halfway to the reversed crystal, but it has no gap, or one under 0.15 eV, in r²SCAN+rVV10 (whose gaps are usually too narrow). Each atom is taken straight to a nearby place of its kind in the reversed copy, so routes on which a group turns far, and most on which layers slide, aren't tried.", "With no path to it, a reference this high says little of how firmly the crystal is polar, and no depth is given for the polar well.", "A far one, in space group C2/c, lies 178 meV per atom above the crystal. It gives no polarisation, since on the way to it the gap closes, or falls under 0.15 eV, in r²SCAN+rVV10 (whose gaps are usually too narrow).", "The remaining notes are on the crystal's structure and ground state.", "In r²SCAN+rVV10, a gap as narrow as this crystal's is often half the real one, or less."]}, "run_times": {"this_property": ["r²SCAN+rVV10 relaxation, 5 runs (10 atoms): from 11 s (48 k-points, 6 steps) to 22 s (48 k-points, 14 steps) on 16 vCPUs (AMD EPYC), summing to 81 s.", "r²SCAN+rVV10 single point, 2 runs (10 atoms): 9 s (120 k-points) and 13 s (288 k-points) on 16 vCPUs (AMD EPYC).", "r²SCAN+rVV10 single point with band energies, 2 runs (10 atoms, 80 k-points): 12 s (bands at 60 k-points) and 16 s (bands at 126 k-points) on 16 vCPUs (AMD EPYC).", "r²SCAN+rVV10 single point with Berry-phase polarisation, 5 runs (10 atoms, 180 k-points): 9 to 18 s each on 16 vCPUs, summing to 68 s.", "r²SCAN+rVV10 single point with Berry-phase polarisation, stopped by an error, 2 runs (10 atoms, 180 k-points): 69 to 70 s each on 16 vCPUs (AMD EPYC).", "Together these used 90 vCPU-minutes."]}}